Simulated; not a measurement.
{"formula": "RbAuF4", "space_group": "I4/mcm", "property": "lattice thermal conductivity", "of": {"temperature_K": 300}, "method": {"name": "the phonons' Boltzmann equation with three-phonon, four-phonon and isotope scattering, and wave-like tunnelling between branches, on forces from r²SCAN", "program": "The DFT code, phono3py 4.13 and FourPhonon 1.3, with our own scripts for the force constants", "known_error": "In our tests near 300 K, some in PBEsol, crystals that were too anharmonic for this method or had imaginary modes came out at 0.3 to 4 times the measured value."}, "notes": ["Wavevectors q are in the reciprocal axes of the conventional cell.", "The values leave out spin–orbit coupling.", "The remaining notes are on the crystal's structure and ground state.", "In our tests on compounds of Rh, Ir, Pd, Pt or Au with oxygen or a halogen, the gap in r²SCAN was typically 30 to 50% narrower than HSE06's, which may itself be too wide.", "With spin–orbit coupling a gap in r²SCAN is usually too narrow, so it needn't be nearer the real one than the gap without."], "caution": "Some of these results are doubtful; see the notes after them.", "values": {"conductivity_W_per_m_K": null}, "structure": {"cell": {"a": 6.169, "c": 11.95}, "sites": [["Rb", "4a", 0, 0, 0.25], ["Au", "4d", 0, 0.5, 0], ["F", "16l", 0.1577, 0.6577, 0.1135]], "relaxed_in": "r²SCAN", "starting_structure": "a measured one from the Crystallography Open Database"}, "ground_state": {"method": "r²SCAN", "program": "dft", "energy_above_hull_meV_per_atom": 0, "magnetic_order": "none"}, "notes_on_the_results": {"notes": ["The conductivity isn't settled, since at 300 K the calculated widths of its phonons are on average 39.8% of their frequencies, counting none as over 100%, and we trust this perturbation theory only up to 8%. Without four-phonon scattering, whose calculated rates are unsure once they are so high, the mean width would be 6.1%. The fitted force constants give no imaginary phonon.", "The solution itself came to 0.93 W/(m K), as a mean over directions. That and the figures below may be far off, and count as no values. In our tests, crystals that were too anharmonic mostly came out at 0.4 to 0.9 times their measured conductivities, but CuI at 4 times. The force constants were fitted to the forces in 76 randomly displaced supercells, with Born charges found by perturbation theory with r²SCAN.", "By direction, the solution came to 0.75 W/(m K) in the plane of a and b, and 1.28 along c.", "The heat capacity is 1.89 MJ/(m³ K). In displacements as large as classical thermal motion's, the cubic forces are 21% of the harmonic ones. The strongest bonds set that figure, which says little of a loosely held atom. Over all the modes, most of which carry little heat, the phonons' widths are on average 39.8% of their frequencies, and would be 6.1% without four-phonon scattering. Four-phonon collisions make 41% of the scattering of those that carry the heat.", "Half of the heat is carried by phonons below 18 cm⁻¹, and nine tenths below 103, in a spectrum that reaches 629 and whose widest gap runs from 257 to 550. Half is carried by free paths of over 7.6 nm, in modes that hold 0.20% of the heat capacity. Half is carried by phonons that are faster than 1.4 km/s, and half by those that live longer than 5.4 ps. These medians follow whichever modes still carry the heat, so more scattering can raise them.", "By frequency, in steps of 25 cm⁻¹ from zero, the shares of the heat are 57, 4, 15, 14, 3, 2, 0, 0 and 1%, with 4% above 225. By branch, counted from the lowest at each wavevector, the first 6 carry 15, 12, 31, 0, 1 and 1%, and the other 30 together 40%.", "These are the 8 modes with the largest shares of the heat on this mesh of 810 wavevectors, each with its number of equivalent wavevectors, its frequency, speed and lifetime, and their joint share: branch 3 at q = (1/9, 0, 0), ×4, 13 cm⁻¹, 2.2 km/s, 24 ps, 15.2%; branch 3 at q = (0, 0, 1/5), ×2, 16 cm⁻¹, 2.9 km/s, 23 ps, 10.9%; branch 3 at q = (1/9, 1/9, 0), ×4, 20 cm⁻¹, 2.2 km/s, 9.0 ps, 5.0%; branch 2 at q = (1/9, 0, 1/5), ×8, 12 cm⁻¹, 1.4 km/s, 6.7 ps, 3.0%; branch 1 at q = (0, 0, 1/5), ×2, 8 cm⁻¹, 1.5 km/s, 20 ps, 2.6%; branch 2 at q = (0, 0, 1/5), ×2, 8 cm⁻¹, 1.5 km/s, 20 ps, 2.6%; branch 1 at q = (1/9, 0, 1/5), ×8, 9 cm⁻¹, 1.1 km/s, 9.0 ps, 2.5%; branch 1 at q = (1/9, 1/9, 0), ×4, 8 cm⁻¹, 0.98 km/s, 22 ps, 2.4%. The modes nearest Γ also stand for the longer waves that the mesh misses, so their shares, and those of the lowest frequencies, depend on the mesh. The four-phonon rates are sampled at random, so the lifetime and share of a mode that is scattered mostly that way can be far off.", "It would be 55% higher without four-phonon scattering, the same with one isotope of each element, and the same by relaxation times. Tunnelling between modes gives 86% of it, or 0.80 W/(m K), which is left out of the shares of the heat above. Our own correction for the longest sound waves, which phono3py's mesh samples poorly, gives 3% of the conductivity. In grains of 100 nm, whose walls scatter every phonon, it is 0.90 W/(m K), or 97% as much. That includes 0.80 W/(m K) of tunnelling, which was calculated again with the walls' scattering added to the modes' widths. Of the heat in those grains, tunnelling aside, half is carried below 39 cm⁻¹ and nine tenths below 112, and the lowest three branches carry 49%. With tunnelling, the conductivity within such a grain is 0.73 W/(m K) along a, 0.73 along b and 1.25 along c. Tunnelling isn't calculated again for the mean values without four-phonon scattering and with one isotope of each element, but is held at 0.80 W/(m K).", "By the fitted force constants, the lowest optical mode at Γ is 30 cm⁻¹, with 93% of its kinetic energy on F; and the lowest mode of the waves that double the cell, at q = (1/2, 1/2, 0), is 29 cm⁻¹, with 85% of its kinetic energy on F and 15% on Rb. Under 40 cm⁻¹ the fit can be off by tens of cm⁻¹, and can hide a weak instability. A mode can be low because its atoms are heavy, so these shares needn't show which atom is held most loosely.", "At 300 K its phonons are strongly damped. Heat then also shifts their frequencies, which is left out, and can change the value by a third or more.", "A separate calculation of its harmonic spectrum, by frozen waves, found no imaginary mode at its own wavevectors."]}, "run_times": {"this_property": ["Drawing of randomly displaced supercells: 1 s on 4 vCPUs (AMD EPYC).", "r²SCAN single point, 52 runs: from 8 s (60 atoms, 4 k-points) to 18 s (60 atoms, 9 k-points) on 16 vCPUs, summing to 10 min.", "r²SCAN single point, 28 runs: from 12 s (36 atoms, 4 k-points) to 22 s (36 atoms, 2×2×2 k-mesh) on 4 vCPUs (AMD EPYC), summing to 7.9 min.", "r²SCAN DFPT permittivity and Born charges with their ground state (12 atoms, 36 k-points, further k-points of its own for the field's response): 21 s on 4 vCPUs (AMD EPYC).", "phono3py and FourPhonon, phonon Boltzmann transport with three-phonon scattering and randomly sampled four-phonon processes, after a fit of force constants to given forces (12 atoms, 810 three-phonon q-points): 2.9 min on 16 vCPUs (Intel Xeon).", "Together these used 4.0 vCPU-hours."]}}